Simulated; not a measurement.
{"material": "amorphous SiO₂/largely crystalline HfO₂ with an oxide layer of 50% Be and 50% Ho, at 10.9×10¹⁴ cations/cm²", "family": "thinner and thicker dipole layers between amorphous silica and largely crystalline hafnia", "design": {"dopant": "Ho", "codopant": "Be", "share": 50, "cations": 12}, "added_cations_1e14_per_cm2": {"Be": 5.44, "Ho": 5.44}, "method": "Learned potentials made this structure. NEP89 quenched the two films, and PET-MAD relaxed them, and then, with every mass set to 25 u, melted the middle of the stack at 5000 K, held it at 3200 K for 4.5 ps, cooled it to 1400 K in 9 ps and then to 100 K, and relaxed it. r²SCAN in our DFT code at 500 eV (PAW, Γ point, dipole correction) then relaxed it for up to 12 steps, towards 0.12 eV/Å. Atoms tagged 0 stayed where the potentials put them, and those tagged 2 moved as one body. The undoped stacks' and crystalline oxides' values were calculated beforehand in our DFT code, with the same PAW files. A threshold shift is the vacuum step of a blank, which is the same stack with a layer of HfO₂, less this stack's. The learned potential is poor for open 4f shells, so it melted Y in place of Ho, and only the DFT relaxation tells the two apart. There Ho is trivalent, with its 4f electrons held in the core, so their levels are left out of the gap. The blank's layer has as many cations as this one. What HSE06 adds to the blank is taken from a blank with eight. No cell was tested for whether bonds still join the silica to the hafnia.", "check_against_measurements": "At this dose the method failed its check. With La, Al and Y, mean shifts from the blank were 0.37 V off, where predicting no shift gives 0.29, though the three came out in the measured order. From the stack with no layer, which wasn't the check's zero, they were 0.20 V off. The measured values were interpolated or scaled from other doses, and the other elements and quantities are unchecked at this one. No measured shift was compared for Be. No measured shift was compared for Ho.", "limits": "There is no silicon channel, gate metal or fixed charge, and the layer was put at the interface by hand. The potentials have no explicit long-range electrostatics. PET-MAD's energies favour large dipoles more than r²SCAN's do, so it probably exaggerates differences between layers. The slab's free faces can set its gap. The melt's height is fixed by an assumed volume for each oxide, which the added thickness mostly repeats.", "note": "This is one small glass. Its step scatters from glass to glass by 0.6 to 1.2 V, depending on the layer, so only the mean of many is a prediction. A state's shares are as our DFT code divides it among the atoms, and another division would give other shares.", "caution": "Some of these results are doubtful; see the notes after them.", "zero_of_the_shifts": "The blank only adds HfO₂ to HfO₂, which should shift nothing, yet its vacuum step lies 0.41 ± 0.05 V from that of the stack with no layer, for an unknown cause. So the zero of these shifts is unsure by about that much, and those from the blank were mostly more negative than the measured ones. This layer's mean shift is negative from the blank and positive from the stack with no layer, so the calculation doesn't show which way it moves a threshold.", "threshold_shift_of_all_cells_V": {"mean": -0.375, "standard_error": 0.075, "cells": 128, "mean_from_the_stack_with_no_layer": 0.035}, "r2SCAN": {"vacuum_step_hafnia_less_silica_eV": -0.627, "slab_gap_eV": 4.565, "highest_filled_state_shares": {"O": 0.95, "Si": 0.0, "Hf": 0.04, "Be": 0.0, "Ho": 0.0}, "lowest_empty_state_shares": {"O": 0.43, "Si": 0.01, "Hf": 0.53, "Be": 0.01, "Ho": 0.02}, "threshold_shift_V": -0.442, "largest_force_left_eV_per_angstrom": 0.079, "dopants": {"Be": {"effective_coordination_number": 3.13, "oxygen_bond_angstrom": 1.576, "share_of_its_oxygens_on_Si": 0.59, "share_of_its_oxygens_on_Hf": 0.41}, "Ho": {"effective_coordination_number": 5.84, "oxygen_bond_angstrom": 2.297, "share_of_its_oxygens_on_Si": 0.32, "share_of_its_oxygens_on_Hf": 0.71}}, "Si_O_Si_bridges": 40, "oxygens_on_one_Si": 16, "O_O_bonds": 0}, "HSE06_on_that_structure": {"vacuum_step_hafnia_less_silica_eV": -0.707, "slab_gap_eV": 5.609}, "structure_from_the_learned_potentials": {"cell_angstrom": [10.5, 10.5, 29.0], "elements": "O O Si O Si O Si O O O O Si O Si O O Si O O O O O O Si O O O O Si O O O Si Si Si O O Si O O Si O Si O O Si Si O O Si O Si Si O Si Si O O O O O O O O O O O Si O O Si Si O O Hf Hf O O O Hf Hf O O O O Hf Hf O Hf O Hf Hf O O O O O O O Hf Hf O O O O O O O O O Hf Hf O O O Hf Hf O O Hf O Hf O O O O Hf O Hf Hf O Hf Hf O O O O O Hf O Hf O O O O Be O Be Ho O O Ho O Ho O Be O Be Ho Ho O Be O O O Ho O Be O O O", "tags": "000011001110110101010000001100001000010110110011101011110100011001001010111221221112122122212111212211112111122112121222212221112221122212121221111111111111111111111111111", "positions_angstrom": [[2.664, 7.051, 7.314], [5.564, 3.476, 7.786], [6.219, 0.589, 6.816], [2.446, 10.055, 8.726], [6.399, 4.435, 13.465], [4.258, 3.462, 10.33], [6.163, 3.412, 6.285], [1.375, 8.033, 5.282], [4.719, 1.73, 18.217], [0.528, 6.128, 11.477], [8.864, 4.198, 16.005], [8.824, 4.387, 7.103], [4.372, 6.13, 11.726], [7.257, 4.556, 10.634], [7.292, 1.156, 7.928], [9.154, 7.317, 12.799], [5.41, 6.345, 5.792], [4.017, 7.325, 9.534], [6.736, 7.254, 5.483], [0.43, 8.994, 13.943], [0.376, 8.959, 7.533], [8.032, 5.595, 7.783], [9.531, 3.603, 8.344], [0.558, 3.048, 8.366], [3.46, 4.846, 8.364], [6.916, 9.828, 6.081], [6.118, 4.292, 11.833], [7.222, 3.152, 9.844], [0.179, 8.973, 5.935], [4.008, 6.889, 5.098], [3.392, 2.081, 8.386], [5.607, 4.732, 5.468], [8.922, 3.092, 14.81], [7.649, 8.38, 6.273], [3.836, 6.4, 8.241], [9.908, 4.815, 5.963], [5.872, 1.86, 5.819], [9.742, 7.883, 14.257], [5.21, 6.528, 7.39], [1.181, 7.819, 9.641], [10.456, 1.28, 10.554], [7.77, 8.082, 7.884], [4.083, 7.6, 11.143], [8.921, 7.134, 10.059], [9.162, 8.438, 5.636], [3.307, 0.58, 7.764], [7.85, 6.767, 8.888], [8.403, 8.678, 14.939], [0.444, 10.251, 10.107], [0.934, 4.253, 5.857], [5.126, 3.834, 14.211], [4.21, 3.451, 8.65], [7.399, 1.533, 9.556], [3.758, 0.762, 11.365], [1.079, 9.217, 8.954], [5.27, 0.082, 11.584], [0.987, 2.714, 5.236], [6.764, 5.968, 13.731], [1.383, 4.032, 7.387], [1.86, 5.415, 5.224], [4.829, 0.07, 7.512], [0.797, 2.562, 9.892], [8.892, 1.269, 10.134], [2.594, 0.757, 6.309], [7.766, 3.491, 6.304], [8.605, 4.976, 11.427], [0.278, 0.039, 5.428], [2.464, 6.873, 5.694], [5.049, 8.918, 11.452], [0.528, 1.597, 7.617], [9.467, 6.398, 11.46], [1.073, 1.298, 6.087], [2.213, 5.415, 17.942], [8.414, 1.62, 15.3], [8.796, 5.148, 19.707], [2.46, 8.666, 23.482], [0.99, 8.67, 22.088], [10.156, 3.479, 20.012], [8.96, 8.678, 21.881], [2.462, 1.665, 23.481], [8.836, 8.529, 19.776], [9.911, 10.426, 20.169], [6.218, 3.504, 16.542], [1.314, 10.418, 23.902], [2.055, 1.517, 18.107], [2.461, 5.163, 23.479], [10.378, 3.416, 22.366], [9.999, 5.54, 17.914], [7.715, 5.168, 23.466], [3.759, 6.915, 23.851], [5.124, 6.917, 22.376], [3.352, 1.666, 19.743], [3.758, 10.416, 23.856], [9.904, 1.475, 18.058], [10.042, 8.595, 18.204], [2.28, 10.391, 20.019], [8.961, 1.667, 21.884], [4.78, 8.718, 18.222], [0.993, 5.165, 22.083], [5.122, 10.417, 22.378], [6.763, 7.32, 15.094], [7.635, 3.426, 20.184], [4.874, 10.432, 20.204], [7.634, 3.407, 13.781], [3.707, 8.671, 21.895], [2.3, 6.911, 20.046], [10.182, 6.873, 20.204], [1.975, 0.554, 14.243], [4.829, 3.374, 20.292], [6.236, 8.668, 22.082], [5.125, 3.416, 22.375], [0.965, 6.973, 18.52], [7.259, 1.428, 18.674], [6.238, 1.665, 22.089], [4.799, 4.954, 18.275], [10.38, 6.917, 22.364], [3.465, 8.673, 19.768], [9.011, 6.92, 23.834], [6.568, 10.415, 23.9], [7.713, 8.668, 23.467], [8.964, 5.169, 21.881], [5.804, 10.455, 18.253], [1.314, 3.417, 23.902], [9.01, 10.42, 23.844], [3.71, 1.664, 21.895], [7.408, 4.825, 18.252], [8.913, 1.829, 19.778], [2.344, 3.464, 19.75], [7.716, 1.666, 23.471], [10.376, 10.42, 22.368], [3.758, 3.412, 23.851], [1.742, 2.55, 14.03], [6.145, 3.244, 18.741], [6.238, 5.168, 22.081], [6.569, 3.42, 23.896], [1.317, 6.914, 23.897], [4.817, 6.901, 20.212], [9.009, 3.418, 23.837], [0.905, 10.392, 18.384], [3.71, 5.163, 21.895], [3.429, 5.18, 19.763], [0.992, 1.668, 22.086], [6.57, 6.919, 23.895], [5.148, 6.775, 16.043], [2.879, 3.016, 12.534], [1.451, 7.194, 10.959], [7.489, 9.273, 18.472], [7.459, 4.549, 16.713], [1.79, 10.076, 12.266], [7.741, 6.341, 16.418], [5.81, 0.524, 13.035], [6.051, 6.869, 18.349], [6.279, 0.67, 10.387], [1.031, 3.44, 17.934], [0.399, 10.271, 16.346], [4.592, 4.696, 11.348], [10.356, 3.135, 14.147], [3.553, 2.347, 11.371], [4.205, 4.676, 16.149], [6.2, 1.671, 14.856], [2.603, 8.035, 11.714], [0.971, 10.085, 14.986], [6.737, 5.88, 9.807], [2.399, 3.432, 15.69], [7.673, 6.882, 19.83], [8.686, 10.349, 16.62], [10.131, 6.724, 15.304], [9.365, 5.827, 16.352], [0.423, 1.265, 12.082], [2.076, 8.653, 18.172], [6.341, 0.032, 16.286]]}, "structure_after_r2SCAN": {"cell_angstrom": [10.5, 10.5, 29.0], "elements": "O O Si O Si O Si O O O O Si O Si O O Si O O O O O O Si O O O O Si O O O Si Si Si O O Si O O Si O Si O O Si Si O O Si O Si Si O Si Si O O O O O O O O O O O Si O O Si Si O O Hf Hf O O O Hf Hf O O O O Hf Hf O Hf O Hf Hf O O O O O O O Hf Hf O O O O O O O O O Hf Hf O O O Hf Hf O O Hf O Hf O O O O Hf O Hf Hf O Hf Hf O O O O O Hf O Hf O O O O Be O Be Ho O O Ho O Ho O Be O Be Ho Ho O Be O O O Ho O Be O O O", "tags": "000011001110110101010000001100001000010110110011101011110100011001001010111221221112122122212111212211112111122112121222212221112221122212121221111111111111111111111111111", "positions_angstrom": [[2.664, 7.051, 7.314], [5.564, 3.476, 7.786], [6.219, 0.589, 6.816], [2.446, 10.055, 8.726], [6.443, 4.397, 13.337], [4.286, 3.435, 10.304], [6.163, 3.412, 6.285], [1.375, 8.033, 5.282], [4.858, 1.556, 17.804], [0.653, 5.969, 11.303], [8.895, 4.143, 15.72], [8.824, 4.387, 7.103], [4.458, 6.082, 11.714], [7.302, 4.547, 10.543], [7.292, 1.156, 7.928], [9.295, 7.178, 12.65], [5.41, 6.345, 5.792], [4.02, 7.308, 9.535], [6.736, 7.254, 5.483], [0.582, 8.856, 13.691], [0.376, 8.959, 7.533], [8.032, 5.595, 7.783], [9.531, 3.603, 8.344], [0.558, 3.048, 8.366], [3.46, 4.846, 8.364], [6.916, 9.828, 6.081], [6.173, 4.254, 11.714], [7.226, 3.16, 9.73], [0.179, 8.973, 5.935], [4.008, 6.889, 5.098], [3.392, 2.081, 8.386], [5.607, 4.732, 5.468], [8.936, 2.995, 14.578], [7.649, 8.38, 6.273], [3.836, 6.4, 8.241], [9.908, 4.815, 5.963], [5.872, 1.86, 5.819], [9.895, 7.77, 14.078], [5.21, 6.528, 7.39], [1.214, 7.896, 9.711], [10.456, 1.297, 10.55], [7.77, 8.082, 7.884], [4.148, 7.546, 11.144], [9.039, 7.076, 9.966], [9.162, 8.438, 5.636], [3.307, 0.58, 7.764], [7.886, 6.772, 8.874], [8.575, 8.581, 14.73], [0.403, 10.283, 10.048], [0.934, 4.253, 5.857], [5.098, 3.883, 14.004], [4.21, 3.451, 8.65], [7.41, 1.541, 9.537], [3.764, 0.707, 11.239], [1.068, 9.242, 8.947], [5.278, 0.058, 11.501], [0.987, 2.714, 5.236], [6.919, 5.91, 13.546], [1.383, 4.032, 7.387], [1.86, 5.415, 5.224], [4.829, 0.07, 7.512], [0.801, 2.571, 9.889], [8.884, 1.302, 10.171], [2.594, 0.757, 6.309], [7.766, 3.491, 6.304], [8.704, 4.876, 11.271], [0.278, 0.039, 5.428], [2.464, 6.873, 5.694], [5.093, 8.888, 11.404], [0.528, 1.597, 7.617], [9.596, 6.273, 11.322], [1.073, 1.298, 6.087], [2.357, 5.277, 17.529], [8.442, 1.532, 15.096], [8.917, 4.99, 19.358], [2.574, 8.498, 23.106], [1.103, 8.501, 21.712], [10.28, 3.317, 19.666], [9.074, 8.509, 21.505], [2.575, 1.496, 23.105], [8.959, 8.353, 19.416], [10.031, 10.265, 19.787], [6.3, 3.428, 16.222], [1.428, 10.249, 23.526], [2.197, 1.333, 17.752], [2.574, 4.994, 23.103], [10.491, 3.247, 21.99], [10.116, 5.358, 17.597], [7.828, 5.0, 23.09], [3.872, 6.747, 23.475], [5.237, 6.748, 22.0], [3.494, 1.496, 19.361], [3.871, 10.247, 23.48], [10.059, 1.367, 17.708], [10.152, 8.43, 17.84], [2.405, 10.224, 19.671], [9.074, 1.498, 21.508], [4.892, 8.541, 17.873], [1.106, 4.997, 21.707], [5.235, 10.248, 22.002], [6.858, 7.299, 14.878], [7.754, 3.246, 19.804], [4.996, 10.283, 19.827], [7.624, 3.294, 13.589], [3.82, 8.502, 21.52], [2.398, 6.749, 19.657], [10.308, 6.714, 19.832], [2.109, 0.418, 14.022], [4.946, 3.183, 19.911], [6.35, 8.499, 21.706], [5.238, 3.247, 21.999], [1.076, 6.817, 18.122], [7.411, 1.251, 18.252], [6.352, 1.496, 21.713], [4.912, 4.814, 17.947], [10.493, 6.748, 21.988], [3.57, 8.503, 19.401], [9.125, 6.752, 23.458], [6.682, 10.246, 23.524], [7.827, 8.5, 23.091], [9.078, 5.0, 21.505], [5.922, 10.263, 17.896], [1.427, 3.248, 23.526], [9.123, 10.251, 23.468], [3.824, 1.495, 21.519], [7.48, 4.713, 17.945], [9.039, 1.68, 19.41], [2.474, 3.305, 19.343], [7.829, 1.497, 23.095], [10.489, 10.251, 21.992], [3.872, 3.244, 23.475], [1.738, 2.401, 13.83], [6.267, 3.079, 18.372], [6.352, 5.0, 21.705], [6.683, 3.252, 23.521], [1.43, 6.746, 23.521], [4.92, 6.739, 19.855], [9.122, 3.25, 23.461], [1.023, 10.236, 18.057], [3.824, 4.994, 21.519], [3.532, 5.028, 19.405], [1.106, 1.499, 21.71], [6.684, 6.75, 23.519], [5.253, 6.659, 15.779], [2.893, 2.978, 12.406], [1.545, 7.12, 10.937], [7.596, 9.103, 18.138], [7.511, 4.501, 16.411], [1.855, 9.985, 12.082], [7.845, 6.295, 16.174], [5.79, 0.523, 12.938], [6.174, 6.706, 18.043], [6.288, 0.657, 10.327], [1.171, 3.254, 17.57], [0.475, 10.137, 16.039], [4.624, 4.629, 11.36], [10.366, 3.046, 13.918], [3.586, 2.293, 11.278], [4.166, 4.659, 15.9], [6.233, 1.598, 14.748], [2.676, 7.928, 11.737], [1.112, 9.934, 14.728], [6.775, 5.922, 9.803], [2.388, 3.278, 15.499], [7.793, 6.722, 19.5], [8.784, 10.249, 16.36], [10.319, 6.623, 15.129], [9.466, 5.704, 16.091], [0.493, 1.217, 12.052], [2.191, 8.503, 17.798], [6.453, -0.205, 15.93]]}, "notes_on_the_results": {"known_limit": "Where our DFT code holds a lanthanide's 4f shell in the core, it uses pslibrary's PAW files with an added f projector. That projector was set by agreement with VASP, so a repeat in VASP isn't wholly independent. "}, "run_times": ["melt and quench of 2 cells with the learned potential PET-MAD, 64 runs (171 atoms): 2,297 to 5,352 s each on 4 vCPUs (AMD EPYC, Intel Xeon).", "r²SCAN relaxation in our DFT code, 128 runs (171 atoms): 134 to 730 s each on 16 vCPUs (AMD EPYC, Intel Xeon).", "HSE06 single point in our DFT code, 4 runs (171 atoms): 404 to 484 s each on 16 vCPUs (AMD EPYC)."]}